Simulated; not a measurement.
{"formula": "KCrP2Se2S5", "space_group": "C2", "property": "band gap", "method": {"name": "HSE06, without phonons or spin–orbit coupling", "program": "dft", "known_error": "In our tests on 44 magnetic insulators of 3d metals, HSE06 missed the measured gap, mostly an edge of absorption, by 0.7 eV on average, and was usually too wide."}, "notes": ["Whether the gap is direct is judged in the zone of the magnetic cell, which is twice as large as the crystal's primitive cell and folds its bands.", "HSE06 can open a false gap in a magnetic chalcogenide, pnictide or intermetallic compound of V, Cr, Fe, Co or Ni that is really a metal, or make a real gap far too wide: in one of our tests three times the measured one.", "Excitations within a partly filled d shell can absorb light far below this gap.", "The remaining notes are on the crystal's structure and ground state.", "r²SCAN+rVV10 can choose the wrong magnetic order, or give one to a crystal that really has none."], "values": {"band_gap_eV": 2.75, "gap_type": "indirect, but nearly direct", "least_direct_gap_eV": 2.76}, "structure": {"cell": {"a": 8.67, "b": 9.684, "c": 6.372, "beta": 100.77}, "sites": [["K", "2a", 0, 0, 0], ["Cr", "2b", 0, 0.4454, 0.5], ["P", "4c", 0.2027, 0.7879, 0.5789], ["Se", "4c", 0.1894, 0.2675, 0.7024], ["S", "2b", 0, 0.9179, 0.5], ["S", "4c", 0.1532, 0.4162, 0.2241], ["S", "4c", 0.1534, 0.6164, 0.7331]], "relaxed_in": "r²SCAN+rVV10", "starting_structure": "a calculated one from the Open Quantum Materials Database"}, "ground_state": {"method": "r²SCAN+rVV10", "program": "dft", "energy_above_hull_meV_per_atom": 2, "band_gap_eV": 1.95, "magnetic_order": "antiferromagnetic"}, "run_times": {"this_property": ["HSE06 single point with band energies (22 atoms, 20 k-points, bands at 7 k-points, spin-polarised): 96 s on 16 vCPUs (Intel Xeon)."]}}